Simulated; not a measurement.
{"formula": "V6SiSb", "space_group": "Pm-3", "property": "surface energy and work function", "of": {"face": "(1 1 0)", "terminations": ["SiSb, with V at 0.80 Å beneath it as cut", "V, with V at 0.09 Å and 2 V at 0.89 Å beneath it as cut"]}, "method": {"name": "r²SCAN on a slab", "program": "dft", "known_error": "In our r²SCAN tests, work functions were 0.2 eV too low on average and up to 0.7 (37 faces of 16 crystals), and five elements' mean surface energies within 21% of measurement; compounds' are untested."}, "notes": ["The surface stress is rough: in our test on one face of a metal, it went from 0.8 to 1.9 N/m with the mesh and the thickness.", "The cut breaks 30.7 V–V (2.27 to 2.94 Å), 18.4 V–Sb (2.71 Å) and 18.4 V–Si (2.65 Å) bonds per nm², for the two new faces together.", "The slab's two sides differ, so its energy and stress are their means, and any pair of numbers is in the order of the terminations.", "The slab is bare and stoichiometric. A learned potential (PET-OMat) chose its cut and starting positions, from which r²SCAN relaxed it, with its middle held. A reconstruction may have been missed, and no other thickness was tried.", "The values leave out spin–orbit coupling."], "structure": {"cell": {"a": 4.799}, "sites": [["V", "6f", 0.2365, 0, 0.5], ["Si", "1a", 0, 0, 0], ["Sb", "1b", 0.5, 0.5, 0.5]], "relaxed_in": "r²SCAN", "starting_structure": "a calculated one, made by putting other elements into a structure from the Materials Project or the Crystallography Open Database and relaxing it with the learned potential PET-OMat", "slab": {"atoms": 32, "thickness_A": 13.6, "surface_cell": {"a": 4.8, "b": 6.79, "gamma": 90.0}}}, "values": {"mean_surface_energy_J_per_m2": 2.45, "work_function_eV": [4.65, 3.74], "mean_tensile_surface_stress_averaged_over_directions_N_per_m": 3.3, "outer_atoms_move_out_from_slab_middle_A": [{"Si": -0.34, "Sb": 0.11}, {"V": -0.12}]}, "ground_state": {"method": "r²SCAN", "program": "dft", "energy_above_hull_meV_per_atom": 25, "magnetic_order": "none"}, "notes_on_the_results": {"notes": ["Another cut of this face gives 2.49 J/m², as the mean of its two sides.", "Another cut of this face gives 2.53 J/m²."]}, "run_times": {"this_property": ["The learned potential PET-OMat, first guess at the structure, which DFT may not use (8 atoms): 9 s on 4 vCPUs (Intel Xeon).", "The learned potential PET-OMat, screening and relaxations of candidate slabs, 3 runs (at most 112 atoms): from 54 s (1 face) to 2.6 min (8 faces) on 16 vCPUs, summing to 4.6 min.", "r²SCAN relaxation in a fixed cell, 6 runs (cell with vacuum): from 21 s (32 atoms, 36 k-points, 5 steps) to 3.0 min (64 atoms, 24 k-points, 12 steps) on 16 vCPUs, summing to 8.8 min.", "r²SCAN single point, 8 runs: from 23 s (16 atoms, 960 k-points) to 4.2 min (64 atoms, 40 k-points, cell with vacuum) on 16 vCPUs, summing to 9.3 min.", "r²SCAN single point, 3 runs (8 atoms): from 65 s (1,536 k-points) to 2.6 min (1,920 k-points) on 4 vCPUs (Intel Xeon), summing to 5.3 min.", "Together these used 6.4 vCPU-hours.", "These runs were for 6 cuts of its faces together."]}}